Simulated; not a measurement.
{"formula": "TlAmS2", "space_group": "R-3m", "property": "band gap", "method": {"name": "HSE06, without phonons or spin–orbit coupling", "program": "our DFT code", "known_error": "We have no test on such magnets, and in our tests on four magnetic dioxides of actinides HSE06 missed the measured gap by 0.3 eV on average."}, "notes": ["Whether the gap is direct is judged in the zone of the magnetic cell, which is twice as large as the crystal's primitive cell and folds its bands.", "With americium this gap may depend on the code: in our one test, of its diiodide, VASP's was 0.4 eV narrower than our DFT code's.", "Spin–orbit coupling, which is left out, may narrow this gap.", "In our tests on 202 insulators with thallium, it took 0.15 eV off the gap in the median, and up to 1.0.", "HSE06 with spin–orbit coupling isn't set up here for magnets.", "The remaining notes are on the crystal's structure and ground state.", "Nearly all the compounds of Am from which the hull is built are copies of like elements' compounds, so a missing competing phase is likelier than usual.", "A partly filled 5f shell has several states in r²SCAN, and a calculation can end in one that is up to 0.1 eV per atom above the lowest, with another gap and another ranking of the magnetic orders. In our tests against measurement, r²SCAN bound trivalent americium too weakly, by about 0.8 eV for each Am atom, and tetravalent by 0.4. So it can make americium divalent where it really isn't.", "The ground state's moments on americium are the spins alone, without the orbital moments that spin–orbit coupling brings. In trivalent americium, the usual kind, the orbital moment cancels the spin, so americium may really have no moment.", "r²SCAN puts the filled 5f levels of americium too high and the empty ones too low, which can close a gap.", "r²SCAN+rVV10 can give a metal moments that are too large, or that the real one lacks, and can choose the wrong order."], "caution": "The crystal's structure or ground state is in some doubt; see the notes after the results.", "structure": {"cell": {"a": 4.113, "c": 21.836}, "sites": [["Tl", "3a", 0, 0, 0], ["Am", "3b", 0, 0, 0.5], ["S", "6c", 0, 0, 0.2336]], "relaxed_in": "r²SCAN+rVV10", "starting_structure": "a guess, made by putting other elements into another crystal's structure, with its cell estimated from like compounds, by learned potentials and a fit to DFT's volumes"}, "values": {"band_gap_eV": 1.33, "gap_type": "indirect", "least_direct_gap_eV": 2.18, "band_gap_with_spin_orbit_eV": null}, "ground_state": {"method": "r²SCAN+rVV10", "program": "our DFT code", "energy_above_hull_meV_per_atom": 0, "band_gap_eV": 0.0, "band_gap_with_spin_orbit_eV": 0.0, "magnetic_order": "antiferromagnetic", "kind_of_order_is_decided_in_this_method": false}, "notes_on_the_results": {"notes": ["The structure was relaxed as a metal's, since r²SCAN+rVV10 leaves it no gap.", "The remaining notes are on the crystal's structure and ground state.", "The magnetic order is undecided, since the lowest states are too close to rank with confidence."]}, "run_times": {"this_property": ["Our DFT code, HSE06 single point with band energies, 2 runs (8 atoms, 100 k-points, bands at 3 k-points, spin-polarised): 3.4 to 4.0 min each on 16 vCPUs (Intel Xeon).", "Our DFT code, PBEsol+U single point, 2 runs (8 atoms, 16 k-points, spin-polarised): 5 to 24 s each on 4 vCPUs (Intel Xeon).", "Our DFT code, PBEsol+U search for the lowest filling of the orbitals (8 atoms, 16 k-points, spin-polarised, light settings): 35 s on 4 vCPUs (Intel Xeon).", "Together these used 2.0 vCPU-hours."]}}